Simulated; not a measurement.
{"formula": "La2Ir4ZnP3", "space_group": "P-4m2", "property": "relaxed structure and formation energy", "method": {"name": "r²SCAN", "program": "our DFT code", "known_error": "On compounds other than oxides and halides in our tests, it missed measured formation enthalpies by 0.06 eV per atom and volumes by 1.6% on average. Its competing phases and elements may have used any of our builds. Put on one zero, their energies agreed within 0.13 meV per atom in nine of ten, but about one magnetic run in fifty ended in another state."}, "notes": ["A learned potential took the relaxation's first steps, and DFT finished it. No distortion of lower symmetry was looked for, except any that an order of spins or orbitals brings, so the crystal may be unstable against one.", "The values with spin–orbit coupling rest on a further run, with no atom moved. All the others leave it out. In our tests on six compounds, our DFT code and VASP differed by 0.01 eV per atom on average in the coupling's effect on the formation energy.", "The hull is built from a list of measured and predicted phases of these elements, in the same method. Most of those were relaxed by a learned potential and then loosely by DFT, which in a few left the potential's cell as it was.", "In our tests the cohesive energies of 22 transition metals missed by 0.4 eV per atom on average, and a compound carries its elements' errors in proportion.", "The states at the Fermi level are averaged over about 0.1 eV.", "A label such as Ir1 counts that element's sites, in the structure's order.", "Our list of phases has no other structure of this formula, so none was compared."], "values": {"formation_energy_eV_per_atom": -0.998, "energy_above_hull_meV_per_atom": 56, "cohesive_energy_eV_per_atom": 5.8, "band_gap_eV": 0.0, "states_at_fermi_level_per_eV_per_atom": 0.41, "unenhanced_sommerfeld_coefficient_mJ_per_K2_per_mol_of_atoms": 0.96, "density_g_per_cm3": 11.65, "volume_Å3_per_atom": 17.17, "magnetic_order": "none", "formation_energy_with_spin_orbit_eV_per_atom": -0.983, "band_gap_with_spin_orbit_eV": 0.0, "states_at_fermi_level_with_spin_orbit_per_eV_per_atom": 0.44, "dimensions_of_bonding": 3, "is_polar": false, "nearest_neighbours_Å": {"Ir–P": 2.33, "Ir–Zn": 2.46, "La–Ir": 3.14}, "neighbours": {"La": "8 Ir (4 at 3.14 and 4 at 3.28 Å), 6 P (4 at 3.17 and 2 at 3.21 Å) and 2 Zn at 3.21 Å [LaP₆ trigonal prism; 1 more P at 3.89 Å]", "Ir1 and Ir2": "4 P at 2.47 Å, 4 Ir at 2.93 Å and 4 La at 3.28 Å [IrP₄ tetrahedron, angles 107 to 114°]", "Ir3": "3 P (1 at 2.33 and 2 at 2.46 Å), 2 Zn at 2.46 Å and 4 La at 3.14 Å", "Zn": "4 Ir at 2.46 Å, 4 P at 2.93 Å and 4 La at 3.21 Å", "P1": "4 Ir at 2.46 Å, 4 Zn at 2.93 Å and 4 La at 3.21 Å [distorted PIr₄Zn₄La₄ cuboctahedron]", "P2": "5 Ir (1 at 2.33 and 4 at 2.47 Å) and 4 La at 3.17 Å"}, "lowest_mixture_of_other_formulas": [{"formula": "La4Ir8P7", "space_group": "P2_1/m", "share_of_atoms": 0.633, "formation_energy_eV_per_atom": -1.154, "structure_is_by_analogy": true}, {"formula": "Ir4Zn9", "space_group": "I4/mmm", "share_of_atoms": 0.144, "formation_energy_eV_per_atom": -0.305, "structure_is_from": "our own calculations"}, {"formula": "LaIrP", "space_group": "P2_13", "share_of_atoms": 0.133, "formation_energy_eV_per_atom": -1.361, "structure_is_from": "Alexandria"}, {"formula": "LaIr2P", "space_group": "P6_222", "share_of_atoms": 0.089, "formation_energy_eV_per_atom": -1.095, "structure_is_from": "our own calculations"}], "energy_above_that_mixture_meV_per_atom": 56}, "structure": {"cell": {"a": 4.143, "c": 10.003}, "sites": [["La", "2g", 0, 0.5, 0.2548], ["Ir", "1a", 0, 0, 0], ["Ir", "1b", 0.5, 0.5, 0], ["Ir", "2g", 0, 0.5, 0.6333], ["Zn", "1c", 0.5, 0.5, 0.5], ["P", "1d", 0, 0, 0.5], ["P", "2g", 0, 0.5, 0.8657]], "relaxed_in": "r²SCAN", "before_relaxation": {"source": "a calculated one from the Alexandria database", "space_group": "P-4m2", "cell": {"a": 4.158, "c": 10.084}, "sites": [["La", "2g", 0, 0.5, 0.2544], ["Ir", "1a", 0, 0, 0], ["Ir", "1b", 0.5, 0.5, 0], ["Ir", "2g", 0, 0.5, 0.6347], ["Zn", "1c", 0.5, 0.5, 0.5], ["P", "1d", 0, 0, 0.5], ["P", "2g", 0, 0.5, 0.8658]]}}, "notes_on_the_results": {"notes": ["Through its 6 P, La shares faces with 2 La, edges with 2 La, 9 Ir and 2 Zn, and corners with 8 La (La–P–La 126 to 135°), 10 Ir and 4 Zn. Through their 4 P, Ir1 and Ir2 each share edges with 4 La and 4 Ir, and corners with 8 La and 8 Ir (Ir–P–Ir 114 to 123°). Through its 3 P, Ir3 shares edges with 5 La and 2 Zn, and corners with 2 La, 10 Ir (Ir–P–Ir 107 to 123°) and 4 Zn. Through its 4 P, Zn shares edges with 4 La, 4 Ir and 4 Zn, and corners with 8 La, 8 Ir and 4 Zn (Zn–P–Zn 180°).", "The formation energy is relative to double hcp La, fcc Ir, hcp Zn and black P (measured enthalpies usually start from red P or else from white P, which lies higher).", "No lower state came from starting with parallel spins."]}, "run_times": {"relaxation_and_ground_state": ["The learned potential PET-MAD, first guess at the structure, which DFT may not use (10 atoms): 13 s on 4 vCPUs (AMD EPYC).", "Our DFT code, r²SCAN single point, 5 runs (10 atoms): from 11 s (196 k-points, light settings) to 26 s (576 k-points) on 4 vCPUs (AMD EPYC), summing to 89 s.", "Our DFT code, r²SCAN relaxation (10 atoms, 256 k-points, 6 steps): 13 s on 16 vCPUs (AMD EPYC).", "Our DFT code, r²SCAN single point with band energies (10 atoms, 256 k-points, bands at 144 k-points): 12 s on 16 vCPUs (AMD EPYC).", "Our DFT code, r²SCAN single point with density of states (10 atoms, 147 k-points, 1,176-point k-mesh for the density of states): 22 s on 4 vCPUs (AMD EPYC).", "Our DFT code, r²SCAN+SOC single point with density of states (10 atoms, 147 k-points, 1,176-point k-mesh for the density of states): 32 s on 16 vCPUs (AMD EPYC).", "Together these used 23 vCPU-minutes."]}}